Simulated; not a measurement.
{"formula": "Ni6GaSe2", "space_group": "I4mm", "property": "orbital make-up of the electronic states", "method": {"name": "r²SCAN, with Löwdin's projections of the states", "program": "our DFT code", "known_error": "In our tests on 61 crystals, our DFT code and VASP agreed within 0.05 eV on a centre and 1 point on a share nine times in ten, but another choice of orbitals often changes a share by 10 to 60% of itself, and typically moves a centre by 0.1 eV, or by 0.3 for an early metal's d and 0.7 for a metal's p."}, "notes": ["Our DFT code projects the states on free atoms' orbitals, made orthogonal by Löwdin's method, and our own script averages over energy, so counts and shares are approximate.", "A shell's centre is the mean energy of the middle 80% of its filled states, over all its element's atoms, and its marks are the means around their 10% and 90% points. Its count includes its share of the bonds, so a formally empty shell has one too.", "Energies are from the Fermi level, and states are counted down to −12 eV, or −17 for Ga 4s, Ga 4p and Se 4p. A shell may have gaps between its marks, so its centre is a mean and needn't be a level. Weight in a distant band can pull a mark far out, and the centre too.", "Densities of states are of both spins, and are converged to about 5%, except beside narrow peaks and in dips. Those at the Fermi level are averaged over about 0.1 eV, so beside a steep edge they take in its tail.", "The rest of the states lies in shells that aren't named, such as most elements' outer s, or in no orbital, as between the atoms. Most metals' empty p shells aren't projected on, so their neighbours' counts and shares take in part of that weight.", "These states are calculated without spin–orbit coupling, which would split Se 4p."], "caution": "The crystal's structure or ground state is in some doubt; see the notes after the results.", "structure": {"cell": {"a": 3.575, "c": 18.427}, "sites": [["Ni", "2a", 0, 0, 0], ["Ni", "2a", 0, 0, 0.2978], ["Ni", "4b", 0, 0.5, 0.0952], ["Ni", "4b", 0, 0.5, 0.404], ["Ga", "2a", 0, 0, 0.4993], ["Se", "2a", 0, 0, 0.1738], ["Se", "2a", 0, 0, 0.8167]], "relaxed_in": "r²SCAN", "starting_structure": "a calculated one, made by putting other elements into a structure from the Materials Project or the Crystallography Open Database and relaxing it with the learned potential PET-OMat"}, "values": {"filled_shells": {"Ni 3d": {"electrons_per_atom": 8.9, "centre_eV": -1.95, "lower_mark_eV": -3.9, "upper_mark_eV": -0.7}, "Ga 4s": {"electrons_per_atom": 1.3, "centre_eV": -7.77, "lower_mark_eV": -9.7, "upper_mark_eV": -3.2}, "Ga 4p": {"electrons_per_atom": 2.6, "centre_eV": -4.26, "lower_mark_eV": -7.3, "upper_mark_eV": -1.9}, "Se 4p": {"electrons_per_atom": 4.5, "centre_eV": -5.17, "lower_mark_eV": -7.2, "upper_mark_eV": -1.7}}, "states_at_the_fermi_level_per_eV_per_atom": 0.53, "mean_states_per_eV_per_atom_in_ranges_from_the_fermi_level": {"−1.5 to 0 eV": 1.67, "−0.3 to 0 eV": 0.65, "0 to 0.3 eV": 0.48, "0 to 1.5 eV": 0.47}, "shares_at_the_fermi_level_percent": {"Ni 3d": 77, "Se 4p": 15, "Ga 4p": 2, "Ga 4s": 1, "the rest": 5}, "states_at_the_fermi_level_per_eV_per_atom_of_its_element": {"Ni 3d": 0.61, "Ga 4s": 0.03, "Ga 4p": 0.098, "Se 4p": 0.36}}, "ground_state": {"method": "r²SCAN", "program": "our DFT code", "energy_above_hull_meV_per_atom": 51, "magnetic_order": "ferrimagnetic", "kind_of_order_is_decided_in_this_method": false}, "notes_on_the_results": {"notes": ["Within 1.5 eV of the Fermi level the density of states, per eV and atom and averaged over about 0.1 eV, is highest (2.85) at −1.20 eV. It stays above half of that from −2.43 to −0.83 eV, which reaches beyond those 1.5 eV. Within 1.5 eV of the Fermi level it is lowest (0.31) at +1.15 eV.", "The remaining notes are on the crystal's structure and ground state.", "The magnetic order is undecided, since the lowest states are too close to rank with confidence. DFT often gives a metal weak moments that the real one lacks, so this one's may not be real."]}, "run_times": {"this_property": ["Our DFT code, r²SCAN single point with density of states (18 atoms, 500 k-points, 3,610-point k-mesh for the density of states, spin-polarised): 18 min on 16 vCPUs (AMD EPYC)."]}}